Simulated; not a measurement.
{"formula": "ZnSb", "space_group": "Pbca", "property": "point defect", "of": {"defect": "interstitial H"}, "method": {"name": "r²SCAN supercell at one k-point, searched from several starting structures in PBEsol, corrected for its size, and set against HSE06's band edges", "program": "VASP 6.6.1, with our DFT code for the band edges and the permittivity, and pydefect 0.10.1 for the correction", "known_error": "Hydrogen's levels were 0.07 eV from measured ones on average in eight semiconductors; formation energies were 0.5 eV off for Schottky and Frenkel pairs, nearly all in halides, and a like calculation of neutral oxygen vacancies was 0.8 eV off."}, "notes": ["Charges from +1 to −1 were calculated, in a supercell of 48 atoms whose images lie 9.9 Å apart. There, at one mean-value k-point, away from Γ, VASP relaxed twelve defect structures with PBEsol, and then, with r²SCAN, the best at each charge that the defect held. A relaxation stops, often at its first step in the second functional, once it is predicted to gain under 4 meV more in the first or 8 meV in the second, and that gain is counted. One that runs out of steps may have up to 50 meV left. The size correction (after Kumagai and Oba) uses a static permittivity of 24 to 30 by axis.", "H₂ is taken as no richer than at 1000 K and 1 bar, and all else is at 0 K.", "Only the nearest neighbours are listed, so longer bonds may be left out."], "caution": "Some of these results are doubtful; see the notes after them.", "values": {"host_band_gap_eV": 0.62, "stable_charges": [1, -1], "transition_levels": [{"charges": "+1/-1", "above_valence_band_eV": 0.17, "below_conduction_band_eV": 0.45}], "formation_energy_with_fermi_level_at_valence_band_top_eV": {"+1": 1.55, "-1": 1.89}, "formation_energy_with_fermi_level_in_mid_gap_eV": 1.58, "growth_for_these_energies": {"favours_the_defect": "most", "chemical_potentials_from_elements_at_0_K_eV": {"H": -0.71}, "in_equilibrium_with": ["H₂ gas at 1000 K and 1 bar"]}}, "structure": {"cell": {"a": 6.218, "b": 7.732, "c": 8.136}, "sites": [["Zn", "8c", 0.0366, 0.1041, 0.1267], ["Sb", "8c", 0.1416, 0.5832, 0.8913]], "relaxed_in": "r²SCAN", "starting_structure": "a measured one from the Crystallography Open Database"}, "ground_state": {"method": "r²SCAN", "program": "our DFT code", "energy_above_hull_meV_per_atom": 1, "magnetic_order": "none"}, "notes_on_the_results": {"notes": ["Aligned by the mean electrostatic potential, HSE06's valence-band top lies 0.13 eV below r²SCAN's, and its conduction-band bottom 0.14 eV above r²SCAN's, whose gap is 0.35 eV with the supercell's settings. These values leave out spin–orbit coupling, which narrows the ground state's gap by 0.02 eV. Unless it is said below, a deep level stays put while those edges move, so its depth changes by that edge's shift.", "The level (+1/−1) takes more than one electron at once (negative U), and there the charge 0 lies 0.17 eV higher by a hydrogen-like estimate.", "At a charge of +1, it has 1 Sb at 1.79 Å and 1 Zn at 1.84 Å. At a charge of −1, it has 1 Zn at 1.76 Å and 1 Sb at 1.90 Å.", "Another form of this crystal is 2 meV per atom lower, so this one may be unstable to a distortion that this supercell can't hold.", "The remaining notes are on the crystal's structure and ground state.", "In r²SCAN, a gap as narrow as this crystal's is often half the real one, or less."]}, "run_times": {"this_property": ["Our DFT code, r²SCAN single point (16 atoms, 24 k-points): 13 s on 4 vCPUs (AMD EPYC).", "Our DFT code, HSE06 single point with band energies (16 atoms, 54 k-points, bands at 8 k-points): 8.9 min on 16 vCPUs (AMD EPYC).", "Our DFT code, r²SCAN single point with band energies (16 atoms, 54 k-points, bands at 4 k-points): 18 s on 4 vCPUs (AMD EPYC).", "Our DFT code, r²SCAN DFPT Γ-point phonons, permittivity and Born charges with their ground state (16 atoms, 96 k-points, 8×8×8 k-mesh for the density and further k-points of its own for the field's response): 6.2 min on 16 vCPUs (AMD EPYC).", "pydefect, finite-size charge corrections, 12 runs: 2 s each on 4 vCPUs (AMD EPYC), summing to 24 s.", "Its runs, timed or not, include those on the perfect crystal, and any on an element, but not those behind its hull of competing phases."]}}